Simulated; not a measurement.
{"property": "core-level binding energies and their shifts (XPS)", "surface": "bare Pd(111)", "species": "H2 (hydrogen), after a reaction on the surface. It is split into 2 × H (bonded to the surface's Pd). Within the adsorbate 1 H–H bond opened.", "structure_from": "r²SCAN+rVV10 in our DFT code relaxed it, after a search with a learned potential. That search was for the whole adsorbate and met this product on the way, so other products may lie lower, and the barrier to it wasn't calculated. In that functional it lies at -1.38 eV from the clean slab and the free adsorbate.", "series": ["Core levels of the products of the adsorption of light diatomic gases on bare Pd(111), changing the molecule", "Core levels of the products of the adsorption of H2 on the close-packed faces of bare metals, changing the metal"], "slab": "The slab was cut from the bulk crystal, with 4 atomic layers. The lowest 2 are held at the bulk's places. Here its cell has 64 Pd and 2 H in all, on 1.05 nm², which makes 0.95 of the added species per nm².", "definition": "A binding energy is the energy that takes one electron out of that atom's core shell, with the other electrons relaxed and the nuclei held, as in the main line of an X-ray photoelectron spectrum (XPS). It counts from the Fermi level. For a shift from a gas, the clean face's work function is added. A shift is this line less the other, so that a positive one is a higher binding energy. Its initial-state part is the change in the depth of the shell's Kohn–Sham level without a hole, and its final-state part is the rest, which is negative where the hole is better screened. Satellites, multiplets and vibrations are left out.", "method": "Plane-wave PAW DFT in VASP 6.6.1, in r²SCAN, RPBE and PBEsol, all on that one structure, with a cutoff of 450 eV, real-space projectors, Gaussian smearing of 0.15 eV, a shifted 3×3 mesh, and the Coulomb kernel cut off across the vacuum. The PAW files are Pd and H. Each energy is the difference of two self-consistent total energies, with and without the hole (ΔSCF). The hole is spherical and has no spin, and the rest of the core is frozen. The runs have no spin. The electron goes to the Fermi level. Our own classical correction, for a charge and its mirror image with the calculated dipole, takes out the repulsion of the hole's periodic images. Charges are Bader's, from critic2, and count the hole's own. They're only a rough guide to a shift, since a hole makes its atom's basin swell, and the border between two atoms of one element moves easily. So a species' gain of Bader electrons overstates what the hole draws from the slab, most of all where its atom is bonded to the surface. A bond here is a distance within about 0.4 Å of the sum of two covalent radii.", "scale": "The calculation gives only differences, so each functional is made to match one measured line of each element, which no shift depends on: Pd 3d5/2 at 335.08 eV from the Fermi level in palladium (as given by NIST Technical Note 1289).", "known_errors": "Our lab check was on faces of metals, clean and with atoms or small molecules. r²SCAN missed 19 measured shifts of the substrate's own top atoms by 0.07 eV on average, or 20% of their mean size (RPBE by 0.06 eV and PBEsol by 0.06 eV), and by 0.1 at most, and had the right sign in 15 of the 15 of 0.2 eV or more. It missed 34 binding energies by 0.20 eV on average, or 0.05% (RPBE by 0.26 eV and PBEsol by 0.27 eV), and by 0.7 at most. In a change of those from one species or surface to another it missed by 0.29 eV, or 23% of the changes' mean size. That met our own marks. On the molecules by which we chose the PAW files, r²SCAN's shifts differed on average from those of all-electron PySCF, whose whole core relaxes, by 0.12 eV for Pd (in a shift of only 0.0; 2 molecules; 0.01 eV in the final-state part alone). In tests on Al, Cu or Ru, a line moved by 0.02 eV on average and 0.07 at most with the holes twice as far apart, at the same coverage (6 holes, in PBEsol); by 0.01 eV on average and 0.02 at most with a finer k-mesh (6 holes, in PBEsol); by 0.04 eV on average and 0.14 at most with a cutoff of 600 eV and exact projectors (6 holes, in r²SCAN). At the top of a tall species the holes' distance moved one by 0.11 eV. No thicker slab of a metal was tested. No shift of a surface species from a free molecule was checked against measurements, and such a one also has the error of the face's vacuum level. The lines are for this coverage, and include the field of the species in the other cells. In three PBEsol tests outside metals, a quarter of the coverage moved a line by 0.14 to 0.37 eV, or 14 to 27% of the species' change to the vacuum level. A line also depends on its structure: bonds 0.02 Å shorter moved one molecule's Hf 4f by 0.22 eV.", "substrate": {"about": "Its own lines are of a hole in a supercell of 64 atoms of the bulk crystal, at the slab's calculated lattice. The scales' crystals have lattices of their own, so even a pure metal's line can differ a little from the one that sets its scale.", "binding_energy_eV": {"Pd 3d5/2": {"r²SCAN": 335.09, "RPBE": 335.09, "PBEsol": 335.09}}, "clean_face's_work_function_eV": {"r²SCAN": 5.28, "RPBE": 5.08, "PBEsol": 5.4}, "work_function_with_the_species_in_r²SCAN_eV": 5.31}, "lines": [{"line": "Pd 3d5/2", "atom": "Pd1", "which_is": "surface Pd bonded to 2 H and 9 Pd", "atoms_like_it_with_itself": 1, "bond_lengths_ang": {"H": [1.8, 1.82], "Pd": "2.75 to 2.82"}, "height_over_the_clean_face's_outermost_heavy_atom_ang": 0.1, "binding_energy_eV": {"r²SCAN": 335.28, "RPBE": 335.24, "PBEsol": 335.21}, "shifts": [{"from": "the substrate's own line", "eV": {"r²SCAN": 0.19, "RPBE": 0.16, "PBEsol": 0.13}, "initial-state_part_in_r²SCAN_eV": -0.17, "final-state_part_in_r²SCAN_eV": 0.36}], "in_r²SCAN": {"bader_charge_without_and_with_the_hole_e": [0.05, 0.24], "correction_for_the_hole's_images_already_included_eV": 0.0}}, {"line": "Pd 3d5/2", "atom": "Pd2", "which_is": "surface Pd bonded to H and 9 Pd", "atoms_like_it_with_itself": 4, "bond_lengths_ang": {"H": [1.79], "Pd": "2.72 to 2.81"}, "height_over_the_clean_face's_outermost_heavy_atom_ang": 0.0, "binding_energy_eV": {"r²SCAN": 335.06, "RPBE": 335.02, "PBEsol": 335.0}, "shifts": [{"from": "the substrate's own line", "eV": {"r²SCAN": -0.03, "RPBE": -0.06, "PBEsol": -0.08}, "initial-state_part_in_r²SCAN_eV": -0.31, "final-state_part_in_r²SCAN_eV": 0.28}], "in_r²SCAN": {"bader_charge_without_and_with_the_hole_e": [0.01, 0.2], "correction_for_the_hole's_images_already_included_eV": 0.0}}], "agreement_of_the_functionals": {"shifts_whose_sign_they_agree_on": 1, "shifts_whose_sign_they_disagree_on": 0, "other_shifts_within_0.1_eV_of_zero_in_one_or_more": 1, "their_mean_span": "0.06 eV, or 53% of the shifts' mean size"}, "clean_face's_top_atoms'_binding_energies_in_r²SCAN_eV": ["Pd bonded to 9 Pd, 0.0 Å deep: 334.83", "Pd bonded to 12 Pd, 2.2 Å deep: 335.02"], "structure": {"about": "In Å, with z along the outward normal. The atoms with lines are numbered, and the rest of the species and the slab's nearest atoms follow.", "cell_ang": [[11.004, 0.0, 0.0], [-5.502, 9.529, 0.0], [0.0, 0.0, 18.0]], "atoms": ["Pd1 0.00 0.00 0.00", "Pd2 -1.39 -2.44 -0.03", "H -1.43 -0.84 0.76", "H 1.41 -0.83 0.75", "Pd -2.75 -4.80 -0.08", "Pd 0.01 -4.80 -0.07", "Pd -1.38 2.38 -0.07", "Pd 1.38 2.37 -0.07", "Pd -4.14 -2.42 -0.07", "Pd -1.38 -3.99 -2.32", "Pd -2.75 -1.61 -2.31", "Pd -2.78 0.00 -0.03", "Pd 1.40 -2.45 -0.03", "Pd 0.00 -1.61 -2.30", "Pd -1.37 0.77 -2.31", "Pd 1.37 0.77 -2.31", "Pd 2.78 -0.02 -0.04"]}, "run_times": ["the ground state of a slab in VASP, in PBEsol and then RPBE and then r²SCAN (66 atoms): 1,051 s on 16 vCPUs (AMD EPYC).", "a core hole of a slab in VASP, in PBEsol and then RPBE and then r²SCAN, 2 runs (66 atoms): 1,540 to 1,839 s each on 16 vCPUs (AMD EPYC, Intel Xeon)."]}